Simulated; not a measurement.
{"formula": "SiO2", "space_group": "C2/c", "property": "phonon spectrum", "method": {"name": "harmonic phonons by finite displacements in r²SCAN", "program": "The DFT code for the forces and phonopy 4.13 for the interpolation, with our own scripts for the force constants and sums", "known_error": "In our tests of r²SCAN on insulators without moments, the highest optical frequency at Γ, without any longitudinal shift, was typically 1.3% from the measured one (91 crystals) and the entropy at 298 K 1.2% (62), with nine in ten within about 6 and 4%, but one soft polar mode was 30% too low."}, "notes": ["The force constants are from frozen waves at 6 distinct wavevectors, on a superlattice that is at least 14 Å across.", "The LO–TO splitting is from Born charges and ε∞ found by perturbation theory with r²SCAN.", "The optical frequencies at Γ are without the shift of the longitudinal modes.", "The sums over the modes are given whether or not the crystal survives to each temperature, and leave out anharmonicity and thermal expansion.", "An instability between the calculated wavevectors could be missed, as could a weak one to a uniform strain.", "The Debye temperature is that of a Debye spectrum with the same mean frequency, and can lie far from the usual one, which rests on the sound waves.", "The dispersion's lines are in the reciprocal axes of the conventional cell, and run from Γ up to the wave that doubles the primitive cell. A point with * is interpolated, which is least sure for the lowest branches, and can make a real mode imaginary. At ζ = 0 the longitudinal modes have their shift for that direction.", "Wavevectors q are in the reciprocal axes of the conventional cell. After ≡ comes the shortest equivalent one.", "The remaining notes are on the crystal's structure and ground state.", "The measured crystal that matches it was made under high pressure, and may be only metastable at normal pressure.", "A real form can lie above another if it is made at high pressure or temperature. DFT can also misrank two forms, as r²SCAN puts rutile above anatase, and hcp Co above bcc.", "The gap in r²SCAN is typically 20 to 30% too narrow, by our tests."], "caution": "The crystal's structure or ground state is in some doubt; see the notes after the results.", "structure": {"cell": {"a": 7.148, "b": 12.396, "c": 7.134, "beta": 119.56}, "sites": [["Si", "8f", 0.1822, 0.1415, 0.0725], ["Si", "8f", 0.216, 0.4081, 0.4588], ["O", "4c", 0.25, 0.25, 0], ["O", "4e", 0, 0.3659, 0.25], ["O", "8f", 0.0759, 0.1261, 0.5606], ["O", "8f", 0.209, 0.4617, 0.977], ["O", "8f", 0.2343, 0.3536, 0.6721]], "relaxed_in": "r²SCAN", "starting_structure": "a measured one from the Crystallography Open Database"}, "values": {"has_imaginary_modes": false, "highest_frequency_cm-1": 1264, "optical_frequencies_at_gamma_cm-1": [80, 111, 124, 144, 151, 155, 180, 186, 198, 204, 244, 256, 263, 269, 272, 288, 292, 297, 300, 313, 325, 327, 336, 354, 370, 375, 378, 392, 415, 417, 424, 438, 439, 450, 457, 465, 486, 518, 536, 545, 592, 654, 662, 669, 678, 783, 785, 793, 812, 814, 820, 836, 836, 1043, 1044, 1047, 1070, 1070, 1072, 1076, 1076, 1093, 1149, 1150, 1160, 1167, 1179, 1215, 1226], "highest_longitudinal_frequency_at_gamma_cm-1": 1264, "frequencies_at_zone_boundary_cm-1": {"q = (1/2, 1/2, 1/2)": [67, 96, 107, 116, 126, 130, 140, 142, 171, 173, 178, 195, 209, 215, 226, 253, 258, 268, 276, 283, 288, 310, 317, 322, 338, 340, 361, 363, 388, 389, 404, 413, 414, 420, 421, 441, 445, 463, 475, 501, 510, 536, 624, 641, 660, 671, 684, 735, 766, 767, 778, 791, 795, 797, 816, 824, 1043, 1045, 1063, 1070, 1071, 1076, 1076, 1083, 1096, 1157, 1159, 1190, 1192, 1222, 1229, 1248], "q = (1, 0, 0) ≡ (0, 1, 0)": [82, 83, 91, 92, 118, 119, 120, 131, 164, 167, 168, 195, 211, 237, 241, 253, 268, 273, 282, 298, 313, 314, 314, 333, 337, 356, 372, 373, 373, 373, 384, 385, 408, 411, 433, 441, 461, 463, 478, 494, 518, 551, 595, 595, 613, 651, 675, 772, 775, 779, 794, 798, 810, 811, 817, 826, 1043, 1045, 1046, 1068, 1072, 1075, 1076, 1092, 1147, 1152, 1158, 1168, 1171, 1218, 1225, 1251], "q = (0, 0, 1/2)": [88, 88, 113, 113, 120, 120, 129, 129, 166, 166, 181, 181, 226, 226, 252, 252, 259, 259, 288, 288, 301, 301, 322, 322, 346, 346, 359, 359, 386, 386, 388, 388, 416, 416, 434, 434, 467, 467, 503, 503, 520, 520, 578, 578, 636, 636, 732, 732, 780, 780, 795, 795, 804, 804, 826, 826, 1045, 1045, 1051, 1051, 1075, 1075, 1089, 1089, 1141, 1141, 1159, 1159, 1217, 1217, 1231, 1231], "q = (1/2, 1/2, 0)": [92, 95, 114, 116, 121, 124, 129, 138, 151, 173, 177, 188, 222, 235, 241, 242, 249, 269, 270, 280, 306, 308, 325, 340, 346, 349, 356, 367, 367, 379, 389, 403, 417, 423, 443, 445, 460, 471, 486, 487, 519, 551, 551, 599, 641, 647, 696, 766, 776, 783, 784, 794, 800, 806, 817, 827, 1039, 1048, 1053, 1054, 1072, 1077, 1087, 1090, 1142, 1155, 1161, 1176, 1182, 1215, 1229, 1242], "q = (1, 0, 1/2) ≡ (0, 1, 1/2)": [94, 94, 109, 109, 125, 125, 146, 146, 171, 171, 202, 202, 221, 221, 238, 238, 251, 251, 272, 272, 308, 308, 313, 313, 352, 352, 360, 360, 386, 386, 397, 397, 411, 411, 444, 444, 467, 467, 504, 504, 511, 511, 603, 603, 636, 636, 748, 748, 766, 766, 786, 786, 794, 794, 824, 824, 1044, 1044, 1054, 1054, 1075, 1075, 1088, 1088, 1139, 1139, 1166, 1166, 1204, 1204, 1246, 1246]}, "dispersion_cm-1": {"(ζ, 0, 0)": {"ζ = 0": [0, 0, 0, 80, 111, 124, 144, 151, 155, 180, 186, 198, 204, 244, 256, 263, 269, 272, 288, 292, 297, 300, 313, 325, 327, 336, 354, 375, 378, 378, 396, 417, 424, 434, 439, 450, 457, 465, 471, 486, 518, 536, 545, 621, 654, 662, 669, 679, 783, 785, 794, 812, 814, 820, 836, 836, 1044, 1046, 1047, 1070, 1072, 1076, 1076, 1092, 1149, 1150, 1156, 1167, 1179, 1215, 1226, 1246], "ζ = 1/2*": [83, 95, 107, 118, 119, 123, 138, 145, 151, 170, 174, 195, 210, 210, 229, 260, 271, 274, 276, 293, 302, 310, 320, 321, 348, 350, 358, 358, 371, 383, 393, 400, 416, 420, 440, 447, 465, 474, 477, 490, 519, 531, 584, 597, 636, 638, 698, 758, 780, 784, 785, 792, 802, 810, 817, 825, 1039, 1048, 1053, 1054, 1072, 1077, 1088, 1089, 1142, 1156, 1158, 1173, 1188, 1220, 1228, 1237], "ζ = 1": [82, 83, 91, 92, 118, 119, 120, 131, 164, 167, 168, 195, 211, 237, 241, 253, 268, 273, 282, 298, 313, 314, 314, 333, 337, 356, 372, 373, 373, 373, 384, 385, 408, 411, 433, 441, 461, 463, 478, 494, 518, 551, 595, 595, 613, 651, 675, 772, 775, 779, 794, 798, 810, 811, 817, 826, 1043, 1045, 1046, 1068, 1072, 1075, 1076, 1092, 1147, 1152, 1158, 1168, 1171, 1218, 1225, 1251]}, "(0, ζ, 0)": {"ζ = 0": [0, 0, 0, 80, 111, 124, 144, 151, 155, 180, 186, 198, 204, 244, 256, 264, 269, 272, 288, 295, 297, 300, 313, 325, 328, 336, 354, 370, 378, 387, 392, 415, 424, 424, 438, 439, 457, 465, 468, 491, 518, 536, 584, 592, 654, 662, 671, 678, 783, 785, 793, 814, 815, 820, 836, 836, 1043, 1044, 1047, 1069, 1070, 1076, 1076, 1093, 1148, 1150, 1160, 1167, 1179, 1203, 1215, 1264], "ζ = 1/2*": [53, 64, 88, 89, 102, 129, 139, 150, 158, 164, 185, 190, 210, 211, 236, 266, 269, 287, 291, 292, 295, 306, 325, 326, 341, 343, 356, 373, 378, 382, 384, 407, 412, 413, 435, 438, 463, 467, 482, 482, 518, 543, 590, 593, 625, 642, 694, 725, 769, 793, 795, 799, 817, 821, 825, 830, 1043, 1044, 1046, 1069, 1071, 1075, 1076, 1093, 1149, 1150, 1163, 1165, 1172, 1211, 1221, 1258], "ζ = 1": [82, 83, 91, 92, 118, 119, 120, 131, 164, 167, 168, 195, 211, 237, 241, 253, 268, 273, 282, 298, 313, 314, 314, 333, 337, 356, 372, 373, 373, 373, 384, 385, 408, 411, 433, 441, 461, 463, 478, 494, 518, 551, 595, 595, 613, 651, 675, 772, 775, 779, 794, 798, 810, 811, 817, 826, 1043, 1045, 1046, 1068, 1072, 1075, 1076, 1092, 1147, 1152, 1158, 1168, 1171, 1218, 1225, 1251]}, "(0, 0, ζ)": {"ζ = 0": [0, 0, 0, 80, 111, 124, 144, 151, 155, 180, 186, 198, 204, 244, 256, 263, 269, 272, 288, 292, 297, 300, 313, 325, 327, 343, 354, 371, 375, 378, 392, 417, 424, 434, 439, 450, 457, 465, 484, 486, 518, 536, 545, 592, 654, 662, 669, 700, 783, 785, 795, 812, 814, 820, 836, 836, 1043, 1044, 1047, 1070, 1072, 1076, 1076, 1082, 1149, 1150, 1155, 1167, 1179, 1215, 1226, 1255], "ζ = 1/4*": [57, 62, 92, 103, 123, 128, 141, 143, 162, 164, 183, 189, 190, 236, 239, 256, 267, 268, 292, 293, 303, 303, 314, 327, 335, 353, 361, 361, 371, 384, 393, 405, 408, 433, 434, 446, 458, 467, 493, 495, 515, 532, 568, 579, 616, 682, 702, 712, 774, 787, 794, 802, 813, 816, 825, 833, 1044, 1045, 1046, 1060, 1075, 1075, 1084, 1085, 1137, 1153, 1158, 1162, 1195, 1216, 1227, 1248], "ζ = 1/2": [88, 88, 113, 113, 120, 120, 129, 129, 166, 166, 181, 181, 226, 226, 252, 252, 259, 259, 288, 288, 301, 301, 322, 322, 346, 346, 359, 359, 386, 386, 388, 388, 416, 416, 434, 434, 467, 467, 503, 503, 520, 520, 578, 578, 636, 636, 732, 732, 780, 780, 795, 795, 804, 804, 826, 826, 1045, 1045, 1051, 1051, 1075, 1075, 1089, 1089, 1141, 1141, 1159, 1159, 1217, 1217, 1231, 1231]}}, "density_of_states": {"bin_width_cm-1": 100, "percent_of_modes": [3, 14, 12, 15, 12, 5, 5, 8, 5, 0, 11, 7, 4]}, "mean_frequency_cm-1": 567, "mean_frequency_by_element_cm-1": {"Si": 607, "O": 548}, "debye_temperature_of_the_mean_frequency_K": 1088, "widest_gap_cm-1": 201, "branch_groups": [{"branches": 56, "range_cm-1": [0, 838], "kinetic_energy_percent": {"O": 63, "Si": 37}}, {"branches": 16, "range_cm-1": [1039, 1264], "kinetic_energy_percent": {"O": 78, "Si": 22}}], "zero_point_energy_meV_per_atom": 105.5, "vibrational_free_energy_meV_per_atom": {"50 K": 105, "100 K": 105, "200 K": 99, "298 K": 88, "600 K": 26, "1000 K": -106}, "vibrational_entropy_J_per_K_mol_atoms": {"50 K": 0.6, "100 K": 2.8, "200 K": 8.2, "298 K": 13.2, "600 K": 25.7, "1000 K": 37.0}, "isochoric_heat_capacity_J_per_K_mol_atoms": {"50 K": 1.6, "100 K": 5.0, "200 K": 10.8, "298 K": 14.7, "600 K": 20.7, "1000 K": 23.2}, "isochoric_specific_heat_at_298_K_J_per_g_K": 0.732, "mean_on_site_force_constant_N_per_m": {"Si": 778, "O": 417}, "rms_displacement_along_one_axis_at_298_K_Å": {"Si": 0.066, "O": 0.093}, "rms_displacement_along_one_axis_at_0_K_Å": {"Si": 0.041, "O": 0.058}, "rms_displacement_by_axis_at_298_K_Å": {"Si": {"a": 0.068, "b": 0.065, "c": 0.07}, "O": {"a": 0.094, "b": 0.091, "c": 0.095}}}, "measured": ["The measured heat capacity is 14.97 J/(K·mol of atoms), at 298.15 K, by adiabatic calorimetry (Hemingway et al., American Mineralogist, 1998).", "The measured standard entropy is 13.46 J/(K·mol of atoms), at 298.15 K, by adiabatic calorimetry (Hemingway et al., American Mineralogist, 1998).", "A measured heat capacity is at constant pressure, and so tends to lie above one at constant volume. It also includes any share of the spins and of the conduction electrons.", "A measured entropy includes any share of the spins and of the conduction electrons, and what expansion adds, which a value at a fixed volume leaves out.", "Measured: Debye temperature 676 K (coesite, 298 K, from elastic constants, sound velocities).", "Measured: heat capacity 44.91 J/(mol K) (coesite, 298 K).", "Measured: heat capacity 10.75 cal/(mol K), or 14.99 J/(K·mol of atoms) (coesite, 298 K).", "Measured: heat capacity 43.51 J/(mol K) (coesite, 298 K).", "Measured on SiO2 (rutile (stishovite), P42/mnm): highest zone-centre phonon 967 cm⁻¹ (Raman scattering).", "Measured on SiO2 (P42/mnm): highest zone-centre phonon 966.2 cm⁻¹ (Raman).", "Measured: standard entropy 40.38 J/(mol K), or 13.46 J/(K·mol of atoms) (powder, 298.15 K, adiabatic calorimetry).", "Measured: standard entropy 40.376 J/(mol K) (coesite, 298 K).", "Measured: standard entropy 40.5 J/(mol K), or 13.5 J/(K·mol of atoms) (coesite, 298 K, assessed from calorimetry and phase equilibria)."], "ground_state": {"method": "r²SCAN", "program": "dft", "energy_above_hull_meV_per_atom": 14, "magnetic_order": "none"}, "notes_on_the_results": {"notes": ["The zone's boundary is listed only where a wave doubles the cell. The softest mode there has 57% of its kinetic energy on O and 43% on Si. O moves furthest.", "The remaining notes are on the crystal's structure and ground state.", "The crystal lies 14 meV per atom above another structure of this formula, a measured one (COD 9005017) in space group P3_221."]}, "run_times": {"this_property": ["r²SCAN single point, 41 runs (24 atoms, 40 k-points): 14 to 23 s each on 4 vCPUs (AMD EPYC), summing to 13 min.", "r²SCAN single point, 132 runs (48 atoms, 20 k-points): 11 to 29 s each on 16 vCPUs, summing to 33 min.", "r²SCAN DFPT permittivity and Born charges with their ground state (24 atoms, 40 k-points, further k-points of its own for the field's response): 45 s on 4 vCPUs (Intel Xeon Platinum 8259CL).", "phonopy, phonon spectrum and thermal properties from given force constants (24 atoms): 18 s on 4 vCPUs (AMD EPYC).", "phonopy, phonon density of states from given force constants (24 atoms): 9 s on 4 vCPUs (AMD EPYC).", "phonopy, phonon dispersion from given force constants (24 atoms): 3 s on 4 vCPUs (AMD EPYC).", "Together these used 9.9 vCPU-hours."]}}